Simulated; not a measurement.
{"formula": "Ti2Co4GaGe", "space_group": "R-3m", "property": "electric field gradients and quadrupole couplings", "method": {"name": "r²SCAN", "program": "dft", "known_error": "In our tests on 74 crystals, none a known magnet or with a U, 83 quadrupole couplings lay typically 10% from the measured ones, but small ones can be far off, and in four salts with nearly degenerate d orbitals Fe's Mössbauer splittings were mostly 1.6 to 3 times too large."}, "notes": ["The gradients are for atoms at rest. Vzz is the tensor's principal value of largest size. A coupling is the size of eQVzz/h, for the isotope's tabulated quadrupole moment Q (Stone, IAEA, INDC(NDS)-0833, 2021). A site's number counts its element's sites in the structure's order.", "At Ti, Co1, Co2 and Ge, a coarser mesh of k-points may change the gradient by up to a quarter, or by 0.04 × 10²¹ V/m² where it is small.", "The gradients are those of the magnetic state, whose order, uneven filling of the orbitals or slight distortion can give a site a gradient or an asymmetry that the structure's symmetry forbids. Where it makes a site's atoms differ, the largest is given. An NQR line leaves out the hyperfine field of that order, which would split it.", "The remaining notes are on the crystal's structure and ground state.", "r²SCAN puts the magnetic metals Cr, Fe and Co too low in energy beside many of their compounds, so one that has been made can seem unstable, most of all where that element is among its competing phases.", "r²SCAN can give a metal moments that are too large, or that the real one lacks, and can choose the wrong order."], "caution": "Some of these results are doubtful; see the notes after them.", "structure": {"cell": {"a": 4.1, "c": 20.082}, "sites": [["Ti", "6c", 0, 0, 0.2507], ["Co", "6c", 0, 0, 0.1258], ["Co", "6c", 0, 0, 0.3759], ["Ga", "3a", 0, 0, 0], ["Ge", "3b", 0, 0, 0.5]], "relaxed_in": "r²SCAN", "starting_structure": "a guess, made by putting other elements into another crystal's structure, and relaxing or resizing it with learned potentials"}, "values": {"sites": {"Ti": {"Vzz_1e21_V_per_m2": 0.03}, "Co1": {"Vzz_1e21_V_per_m2": -0.68, "asymmetry": 0.0, "isotope": "59Co", "quadrupole_coupling_size_MHz": 6.93, "highest_NQR_line_MHz": 1.48}, "Co2": {"Vzz_1e21_V_per_m2": 0.59, "asymmetry": 0.0, "isotope": "59Co", "quadrupole_coupling_size_MHz": 6.04, "highest_NQR_line_MHz": 1.29}, "Ga": {"Vzz_1e21_V_per_m2": 0.1, "asymmetry": 0.0, "Vzz_axis": "along c (towards a neighbouring Co)", "isotope": "69Ga", "quadrupole_coupling_size_MHz": 0.418, "highest_NQR_line_MHz": 0.209}, "Ge": {"Vzz_1e21_V_per_m2": -0.35, "asymmetry": 0.0, "isotope": "73Ge", "quadrupole_coupling_size_MHz": 1.65, "highest_NQR_line_MHz": 0.275}}}, "ground_state": {"method": "r²SCAN", "program": "dft", "energy_above_hull_meV_per_atom": 4, "magnetic_order": "ferromagnetic"}, "notes_on_the_results": {"notes": ["By Löwdin's projections, Ga's p orbital along the axis of Vzz holds 0.99 electrons, and the two across it 0.98 each on average. These counts move charge from anions to cations, so they compare only between sites with like neighbours, and to about 0.03 electron. In our tests an imbalance of under 0.2 electron followed the gradient poorly.", "At Ti the asymmetry comes out as 0.00, and 49Ti's coupling and highest NQR line as 0.177 and 0.038 MHz. Only Vzz is given as a value, and it shows only that the gradient is near zero, since in a metal so small a one may be mostly the k-mesh's noise."]}, "run_times": {"this_property": ["r²SCAN single point with electric field gradients, 2 runs (8 atoms, spin-polarised): 59 s (2,048 k-points) and 1.9 min (4,000 k-points) on 16 vCPUs (AMD EPYC).", "r²SCAN single point (8 atoms, 864 k-points, spin-polarised): 1.7 min on 4 vCPUs (AMD EPYC).", "Together these used 54 vCPU-minutes."]}}